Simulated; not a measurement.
{"formula": "Mg2TeSe", "space_group": "R3m", "property": "electronic permittivity and Born charges", "method": {"name": "HSE06 perturbation theory, with the ions held, on the structure from r²SCAN+rVV10", "program": "dft", "known_error": "In our tests of HSE06 on 19 crystals without moments, the electronic permittivity was typically 2% from the measured one, and at worst 35% too low."}, "notes": ["Those differ slightly, which adds to the error of any difference between the runs, and can by itself fail a check.", "The indices and the reflectance, at normal incidence, hold well below the gap and above the vibrations, and the polarisability is by Clausius and Mossotti's relation. A single permittivity is a mean over directions, and the single index and the reflectance follow from the mean electronic permittivity. The principal indices are listed lowest first, and the birefringence is their spread.", "Tensors have x along a and y in the plane of a and b, and a Born tensor is that of the atom at its site's listed position, with a row for each direction of the field. An element's sites are numbered in the structure's order.", "The structure's stability wasn't tested in HSE06.", "The values leave out spin–orbit coupling.", "The remaining notes are on the crystal's structure and ground state.", "The gap in r²SCAN+rVV10 is typically 20 to 30% too narrow, by our tests.", "With spin–orbit coupling a gap in r²SCAN+rVV10 is usually too narrow, so it needn't be nearer the real one than the gap without."], "caution": "Some of these results are doubtful; see the notes after them.", "structure": {"cell": {"a": 4.368, "c": 21.47}, "sites": [["Mg", "3a", 0, 0, 0], ["Mg", "3a", 0, 0, 0.4874], ["Te", "3a", 0, 0, 0.617], ["Se", "3a", 0, 0, 0.1196]], "relaxed_in": "r²SCAN+rVV10", "starting_structure": "a calculated one from the Materials Project"}, "values": {"electronic_permittivity": 4.63, "refractive_index": 2.15, "principal_refractive_indices": [2.15, 2.154, 2.154], "birefringence": 0.004, "reflectance_below_the_gap": 0.134, "electronic_polarisability_Å3_per_formula_unit": 15.5, "electronic_permittivity_tensor": [[4.64, 0, 0], [0, 4.64, 0], [0, 0, 4.62]], "born_charges_e": [{"site": "Mg1", "mean": 1.84}, {"site": "Mg2", "mean": 1.99, "tensor": [[1.97, 0, 0], [0, 1.97, 0], [0, 0, 2.03]]}, {"site": "Te", "mean": -1.82, "tensor": [[-1.81, 0, 0], [0, -1.81, 0], [0, 0, -1.84]]}, {"site": "Se", "mean": -2.01, "tensor": [[-2.0, 0, 0], [0, -2.0, 0], [0, 0, -2.03]]}]}, "ground_state": {"method": "r²SCAN+rVV10", "program": "dft", "energy_above_hull_meV_per_atom": 38, "magnetic_order": "none"}, "notes_on_the_results": {"notes": ["The field's k-mesh was a little too coarse. So HSE06's response is corrected by two thirds of the change that r²SCAN shows from that mesh to a converged one, since HSE06's electronic permittivity changed by about that share in our tests. Uncorrected, the mean electronic permittivity is 4.50.", "The remaining notes are on the crystal's structure and ground state.", "Another structure of this formula, one from Alexandria in space group I-42d, lies 16 meV per atom below the crystal."]}, "run_times": {"this_property": ["HSE06 single point (4 atoms, 32 k-points): 10 s on 16 vCPUs (AMD EPYC).", "HSE06 DFPT permittivity and Born charges with their ground state (4 atoms, 32 k-points): 93 s on 16 vCPUs (AMD EPYC).", "r²SCAN DFPT permittivity and Born charges with their ground state (4 atoms, 32 k-points): 21 s on 4 vCPUs (AMD EPYC).", "r²SCAN DFPT permittivity and Born charges with their ground state (4 atoms, 108 k-points, further k-points of its own for the field's response): 17 s on 4 vCPUs (AMD EPYC 9R45).", "Together these used 30 vCPU-minutes."]}}